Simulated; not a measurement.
{"series": "Ti(CH3)Br3*, on the clean faces of conductors", "what_changes": "the face", "about": "These values are gathered from the members' own records, and the series may have further members that aren't given here. A pair of members is compared in the methods that have both. The methods disagree on it if two put it in opposite orders, each by more than any stated margin, and it's otherwise too close to tell if one is within that margin. Signs are counted likewise. A percentage is null where the mean size is within the margin. Agreement between methods doesn't show that they're right.", "quantities": [{"quantity": "the energy of Ti(solid) + 3 HBr(g) + CH4(g) → Ti(CH3)Br3* + 2 H2(g), in eV", "methods_and_checks": ["Plane-wave PAW DFT. rev-vdW-DF2 made the structures and vibrations, from starts that learned potentials proposed, and r²SCAN+rVV10, optB88-vdW and RPBE are single points on those structures. optB88-vdW is close kin to rev-vdW-DF2, so their agreement shows little, and RPBE has no dispersion, so it binds large fragments too weakly. A star marks what is adsorbed. Each fragment is alone in its cell on a clean face, where a film that grows is crowded and rough. Energies are electronic, with no zero-point energy unless they say so. Against 9 binding energies of H, O and small molecules on Ru, Rh and Ir, derived from measurements, the mean absolute error was 0.33 eV (29% of the mean size) in rev-vdW-DF2, 0.49 (43%) in r²SCAN+rVV10, 0.33 (29%) in optB88-vdW and 0.29 (25%) in RPBE. In rev-vdW-DF2, all of them were too strong. RPBE's error is mostly that of NH₃ and two alkanes, which it binds too weakly or not at all. In rev-vdW-DF2, 7 differences between them of over 0.2 eV (0.61 on average) were 25% off, and 100% had the right sign. So rev-vdW-DF2 missed our pass mark (0.2 eV and 25%, with differences under 50% off and 85% right in sign). Trends between faces are barely tested. No measured case had a halogen, a precursor or a large ligand, or was on Mo or a compound. In all 26 whole reactions that were checked against tabulated enthalpies (of metal halides, carbonyls and RuO₄), all four methods put the way from the gaseous precursor to the film too far uphill, by a mean 1.6 to 1.9 eV a molecule (47% to 57% of the mean size). Their spread doesn't show this error, and how it's shared among the steps is unknown."], "members": [{"member": "Al₃Ti(110)", "rev-vdW-DF2": -5.22, "r²SCAN+rVV10": -5.55, "optB88-vdW": -5.46, "RPBE": -3.76}, {"member": "γ-TiAl(110)", "rev-vdW-DF2": -5.32, "r²SCAN+rVV10": -5.71, "optB88-vdW": -5.58, "RPBE": -3.96}], "agreement": {"margin": 0.05, "all methods but RPBE": {"on_each_member's_sign": {"agree": 2, "disagree": 0}, "on_each_pair's_order": {"agree": 1, "disagree": 0}}, "all methods": {"on_each_member's_sign": {"agree": 2, "disagree": 0}, "on_each_pair's_order": {"agree": 1, "disagree": 0}}, "r²SCAN+rVV10 against rev-vdW-DF2": {"on_each_member's_sign": {"agree": 2, "disagree": 0}, "on_each_pair's_order": {"agree": 1, "disagree": 0}, "mean_difference": -0.36, "mean_absolute_difference_as_percent_of_the_mean_size": 6.8, "mean_absolute_difference_in_changes_between_members_as_percent_of_their_mean_size": 60.0}, "optB88-vdW against rev-vdW-DF2": {"on_each_member's_sign": {"agree": 2, "disagree": 0}, "on_each_pair's_order": {"agree": 1, "disagree": 0}, "mean_difference": -0.25, "mean_absolute_difference_as_percent_of_the_mean_size": 4.7, "mean_absolute_difference_in_changes_between_members_as_percent_of_their_mean_size": 20.0}, "RPBE against rev-vdW-DF2": {"on_each_member's_sign": {"agree": 2, "disagree": 0}, "on_each_pair's_order": {"agree": 1, "disagree": 0}, "mean_difference": 1.41, "mean_absolute_difference_as_percent_of_the_mean_size": 26.8, "mean_absolute_difference_in_changes_between_members_as_percent_of_their_mean_size": 100.0}}}]}